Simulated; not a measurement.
{"material": "amorphous SiO₂/largely crystalline HfO₂ with an oxide layer of 75% Sc and 25% Y", "family": "dipole layers between amorphous silica and largely crystalline hafnia", "design": {"dopant": "Y", "codopant": "Sc", "share": 75}, "added_cations_1e14_per_cm2": {"Sc": 5.44, "Y": 1.81}, "method": "Learned potentials made this structure. NEP89 quenched the two films, and PET-MAD relaxed them, and then, with every mass set to 25 u, melted the middle of the stack at 5000 K, held it at 3200 K for 4.5 ps, cooled it to 1400 K in 9 ps and then to 100 K, and relaxed it. r²SCAN at 500 eV (PAW, Γ point, dipole correction) then relaxed it for up to 12 steps, towards 0.12 eV/Å. Atoms tagged 0 stayed where the potentials put them, and those tagged 2 moved as one body. The undoped stacks' and crystalline oxides' values were calculated beforehand in the DFT code, with the same PAW files. A threshold shift is the vacuum step of a blank, which is the same stack with a layer of HfO₂, less this stack's.", "check_against_measurements": "This method missed its check: for six elements, differences between mean shifts were 0.32 V off, where 0.25 was allowed and predicting no change gives 0.44. That supports a large change's direction, and not its size. The other quantities are unchecked. Measured with Sc alone, in other stacks: −0.05 V for a whole film of its oxide, with fixed charge taken out (Adachi et al., ECS Transactions 11(4), 157, 2007). Measured with Y alone, in other stacks: −0.14 V for 0.1 nm of its oxide, and −0.22 V for 0.7 nm (Zheng et al., IEEE Transactions on Electron Devices, 2022).", "limits": "There is no silicon channel, gate metal or fixed charge, and the layer was put at the interface by hand. The potentials have no explicit long-range electrostatics. PET-MAD's energies favour large dipoles more than r²SCAN's do, so it probably exaggerates differences between layers. The slab's free faces can set its gap. The melt's height is fixed by an assumed volume for each oxide, which the added thickness mostly repeats.", "note": "This is one small glass. Its step scatters from glass to glass by 0.6 to 1.2 V, depending on the layer, so only the mean of many is a prediction. A state's shares are as the DFT code divides it among the atoms, and another division would give other shares.", "zero_of_the_shifts": "The blank only adds HfO₂ to HfO₂, which should shift nothing, yet its vacuum step lies 0.26 ± 0.05 V from that of the stack with no layer, for an unknown cause. So the zero of these shifts is unsure by about that much, and those from the blank were mostly more negative than the measured ones. This layer's mean shift is negative from the blank and positive from the stack with no layer, so the calculation doesn't show which way it moves a threshold.", "threshold_shift_of_all_cells_V": {"mean": -0.136, "standard_error": 0.066, "cells": 128, "mean_from_the_stack_with_no_layer": 0.129}, "r2SCAN": {"vacuum_step_hafnia_less_silica_eV": -1.917, "slab_gap_eV": 4.279, "highest_filled_state_shares": {"O": 0.95, "Si": 0.03, "Hf": 0.0, "Sc": 0.01, "Y": 0.01}, "lowest_empty_state_shares": {"O": 0.26, "Si": 0.01, "Hf": 0.23, "Sc": 0.51, "Y": 0.0}, "threshold_shift_V": 0.941, "largest_force_left_eV_per_angstrom": 0.108, "dopants": {"Sc": {"effective_coordination_number": 5.31, "oxygen_bond_angstrom": 2.108, "share_of_its_oxygens_on_Si": 0.48, "share_of_its_oxygens_on_Hf": 0.68}, "Y": {"effective_coordination_number": 4.29, "oxygen_bond_angstrom": 2.215, "share_of_its_oxygens_on_Si": 0.78, "share_of_its_oxygens_on_Hf": 0.22}}, "Si_O_Si_bridges": 40, "oxygens_on_one_Si": 16, "O_O_bonds": 0}, "structure_from_the_learned_potentials": {"cell_angstrom": [10.5, 10.5, 29.0], "elements": "O O O O O O Si O Si Si Si O O O O O Si Si Si O O O O O O Si Si Si O O O Si O O O O Si O O O O Si O O O O Si Si O O Si Si O O Si O O O O O Si Si Si Si O O O Si O O O Si O O Hf O O Hf O Hf O O O Hf O Hf O O O O Hf O Hf Hf Hf Hf O O O O O O Hf O O O Hf O Hf O O O O Hf O O Hf Hf O O O Hf O O Hf O Hf O O O Hf Hf O O O Hf Hf O O O O Hf O O O Sc O Sc O O Sc O O Sc O O Y O O Y Sc Sc O O", "tags": "10111001101101000101001001100010000101111001000010001111001111100101010121112212222122111221211121121122211112112222121221122112211122122111222111111111111111111111", "positions_angstrom": [[7.779, 2.574, 9.961], [5.072, 6.774, 6.592], [6.187, 2.567, 12.123], [7.653, 4.629, 11.415], [0.16, 8.357, 12.01], [7.881, 7.636, 6.255], [1.552, 8.604, 6.597], [9.981, 3.392, 12.14], [4.444, 5.153, 9.829], [4.148, 9.952, 6.43], [6.643, 2.093, 13.612], [5.331, 6.428, 10.215], [2.979, 3.093, 6.499], [2.451, 3.813, 13.526], [3.766, 5.393, 8.322], [9.77, 1.144, 8.687], [4.413, 2.364, 6.731], [9.632, 5.863, 16.626], [8.202, 1.289, 9.09], [5.503, 3.918, 9.92], [1.189, 4.68, 8.081], [5.832, 3.13, 6.423], [2.585, 9.323, 11.757], [2.469, 7.542, 7.462], [9.342, 5.638, 5.534], [0.576, 6.792, 11.67], [4.095, 9.824, 11.313], [9.357, 4.074, 5.98], [6.7, 7.83, 8.446], [0.802, 9.751, 7.461], [0.968, 6.637, 10.085], [0.252, 5.694, 8.942], [4.373, 0.968, 5.882], [9.897, 6.681, 7.942], [2.63, 5.498, 5.999], [4.888, 8.889, 10.268], [3.447, 0.871, 8.884], [7.784, 2.998, 14.313], [0.598, 9.904, 10.072], [1.809, 6.263, 12.574], [7.246, 8.09, 11.121], [7.42, 2.819, 6.703], [1.883, 1.278, 8.701], [4.242, 5.659, 13.393], [0.444, 3.66, 5.892], [4.423, 2.023, 8.319], [1.805, 4.212, 6.624], [0.62, 0.262, 8.7], [7.276, 0.539, 13.5], [3.784, 10.035, 8.022], [9.432, 7.019, 6.401], [6.34, 7.835, 6.869], [4.893, 9.943, 12.69], [9.785, 4.731, 9.816], [6.107, 7.834, 10.007], [3.349, 4.833, 11.025], [8.34, 2.939, 5.294], [7.462, 1.465, 7.636], [3.514, 7.066, 15.579], [3.776, 0.679, 10.458], [2.937, 5.083, 12.591], [9.282, 4.604, 11.363], [4.733, 6.301, 14.78], [3.541, 6.37, 7.047], [8.438, 3.956, 7.378], [7.858, 0.018, 9.993], [2.795, 9.296, 5.725], [6.734, 3.425, 10.846], [5.598, 9.187, 6.305], [0.314, 0.346, 12.5], [0.24, 7.899, 5.858], [1.039, 9.707, 11.619], [7.755, 3.133, 21.687], [0.209, 6.748, 15.823], [7.701, 6.605, 19.571], [2.66, 9.691, 17.48], [7.755, 10.134, 21.688], [3.917, 1.379, 22.185], [0.029, 9.769, 16.76], [1.251, 6.628, 23.28], [7.799, 1.381, 23.645], [10.283, 6.63, 21.886], [10.282, 3.13, 21.888], [7.26, 3.111, 19.497], [2.546, 4.879, 23.656], [1.252, 3.128, 23.28], [10.141, 1.423, 15.582], [3.376, 8.265, 20.092], [0.845, 9.91, 19.433], [7.798, 4.88, 23.643], [6.506, 3.127, 23.274], [6.394, 8.041, 19.92], [9.169, 4.879, 22.172], [10.144, 3.482, 18.913], [2.396, 6.352, 19.684], [10.209, 8.683, 18.44], [0.105, 1.378, 23.7], [5.968, 7.2, 17.403], [8.356, 3.429, 17.841], [5.359, 1.378, 23.706], [5.664, 3.205, 17.797], [9.016, 4.879, 20.036], [1.252, 10.127, 23.28], [0.105, 4.88, 23.702], [2.505, 6.632, 21.699], [3.039, 4.302, 17.021], [1.442, 0.814, 16.663], [6.47, 5.077, 19.325], [2.868, 3.131, 18.85], [10.281, 10.128, 21.889], [0.991, 7.105, 18.477], [3.518, 1.455, 19.928], [5.03, 10.128, 21.893], [6.506, 6.627, 23.274], [2.546, 1.382, 23.657], [5.358, 8.377, 23.705], [4.342, 8.491, 17.212], [9.169, 1.379, 22.173], [1.12, 2.14, 18.198], [2.504, 3.133, 21.697], [7.756, 6.632, 21.687], [5.411, 1.103, 17.482], [5.429, 5.12, 15.728], [2.546, 8.381, 23.654], [3.918, 8.378, 22.183], [8.281, 9.8, 18.031], [7.104, 9.814, 19.671], [5.359, 4.878, 23.705], [7.798, 8.38, 23.642], [1.38, 4.464, 19.489], [2.774, 10.077, 19.556], [8.69, 0.106, 16.15], [0.104, 8.377, 23.702], [5.03, 3.128, 21.893], [0.064, 4.692, 17.22], [6.506, 10.127, 23.275], [9.169, 8.378, 22.172], [7.896, 9.029, 15.203], [9.065, 2.001, 19.901], [8.968, 8.367, 20.06], [5.03, 6.627, 21.891], [3.917, 4.878, 22.184], [2.504, 10.134, 21.698], [3.467, 6.709, 18.017], [9.732, 6.014, 12.066], [7.312, 7.231, 15.961], [8.287, 5.426, 15.805], [3.556, 2.984, 15.265], [3.829, 4.799, 19.796], [5.337, 2.261, 14.657], [4.99, 5.264, 17.883], [6.43, 1.27, 19.368], [5.094, 9.856, 18.592], [7.181, 3.544, 16.089], [2.167, 1.592, 14.985], [5.868, 7.457, 14.528], [8.427, 9.677, 11.762], [5.096, 9.942, 16.014], [3.5, 1.768, 17.18], [0.449, 2.252, 13.615], [5.956, 9.576, 14.246], [1.903, 6.096, 16.674], [7.16, 1.347, 16.5], [8.841, 6.909, 17.732]]}, "structure_after_r2SCAN": {"cell_angstrom": [10.5, 10.5, 29.0], "elements": "O O O O O O Si O Si Si Si O O O O O Si Si Si O O O O O O Si Si Si O O O Si O O O O Si O O O O Si O O O O Si Si O O Si Si O O Si O O O O O Si Si Si Si O O O Si O O O Si O O Hf O O Hf O Hf O O O Hf O Hf O O O O Hf O Hf Hf Hf Hf O O O O O O Hf O O O Hf O Hf O O O O Hf O O Hf Hf O O O Hf O O Hf O Hf O O O Hf Hf O O O Hf Hf O O O O Hf O O O Sc O Sc O O Sc O O Sc O O Y O O Y Sc Sc O O", "tags": "10111001101101000101001001100010000101111001000010001111001111100101010121112212222122111221211121121122211112112222121221122112211122122111222111111111111111111111", "positions_angstrom": [[7.928, 2.619, 9.922], [5.072, 6.774, 6.592], [6.217, 2.366, 11.886], [7.755, 4.528, 11.536], [0.359, 8.201, 11.993], [7.881, 7.636, 6.255], [1.552, 8.604, 6.597], [10.236, 3.303, 11.861], [4.503, 5.102, 9.747], [4.148, 9.952, 6.43], [6.92, 1.666, 13.177], [5.245, 6.449, 10.23], [2.979, 3.093, 6.499], [2.564, 3.632, 13.319], [3.766, 5.393, 8.322], [9.77, 1.144, 8.687], [4.413, 2.364, 6.731], [10.167, 5.412, 15.756], [8.202, 1.289, 9.09], [5.69, 3.992, 9.818], [1.189, 4.68, 8.081], [5.832, 3.13, 6.423], [2.67, 9.25, 11.65], [2.469, 7.542, 7.462], [9.342, 5.638, 5.534], [0.77, 6.643, 11.672], [4.134, 9.854, 11.237], [9.357, 4.074, 5.98], [6.7, 7.83, 8.446], [0.802, 9.751, 7.461], [1.048, 6.57, 10.062], [0.252, 5.694, 8.942], [4.373, 0.968, 5.882], [9.897, 6.681, 7.942], [2.63, 5.498, 5.999], [4.882, 8.936, 10.15], [3.447, 0.871, 8.884], [8.214, 2.503, 13.683], [0.553, 9.84, 10.063], [2.099, 6.107, 12.427], [7.112, 8.118, 11.198], [7.42, 2.819, 6.703], [1.883, 1.278, 8.701], [4.6, 5.098, 12.846], [0.444, 3.66, 5.892], [4.423, 2.023, 8.319], [1.805, 4.212, 6.624], [0.62, 0.262, 8.7], [7.534, 0.157, 12.938], [3.784, 10.035, 8.022], [9.432, 7.019, 6.401], [6.34, 7.835, 6.869], [4.934, 9.995, 12.588], [9.688, 4.818, 9.763], [6.056, 7.836, 9.985], [3.319, 4.545, 10.734], [8.34, 2.939, 5.294], [7.462, 1.465, 7.636], [4.074, 6.664, 14.858], [3.752, 0.724, 10.457], [3.081, 4.808, 12.314], [9.383, 4.533, 11.331], [5.257, 5.804, 14.126], [3.541, 6.37, 7.047], [8.438, 3.956, 7.378], [7.83, -0.006, 9.924], [2.795, 9.296, 5.725], [6.837, 3.411, 10.793], [5.598, 9.187, 6.305], [0.328, 0.181, 12.457], [0.24, 7.899, 5.858], [1.13, 9.594, 11.584], [8.275, 2.756, 20.811], [0.746, 6.307, 14.972], [8.168, 6.233, 18.674], [3.227, 9.198, 16.617], [8.275, 9.757, 20.812], [4.436, 1.002, 21.308], [0.488, 9.252, 15.799], [1.771, 6.251, 22.403], [8.319, 1.004, 22.768], [10.803, 6.253, 21.009], [10.802, 2.753, 21.011], [7.732, 2.701, 18.707], [3.066, 4.502, 22.779], [1.772, 2.751, 22.404], [10.506, 1.163, 15.302], [3.875, 7.888, 19.209], [1.384, 9.627, 18.346], [8.318, 4.503, 22.766], [7.026, 2.75, 22.398], [6.896, 7.692, 19.13], [9.689, 4.502, 21.296], [10.626, 3.112, 18.068], [2.87, 5.95, 18.839], [10.72, 8.252, 17.527], [0.625, 1.002, 22.824], [6.615, 6.711, 16.7], [8.805, 3.172, 17.076], [5.879, 1.001, 22.829], [6.141, 2.798, 17.104], [9.541, 4.537, 19.188], [1.772, 9.75, 22.404], [0.624, 4.503, 22.825], [3.025, 6.255, 20.822], [3.522, 3.874, 16.323], [1.823, 0.341, 16.049], [6.951, 4.679, 18.652], [3.34, 2.728, 18.158], [10.801, 9.751, 21.012], [1.522, 6.713, 17.576], [4.068, 1.056, 19.158], [5.55, 9.751, 21.016], [7.025, 6.25, 22.397], [3.066, 1.005, 22.78], [5.878, 8.0, 22.829], [4.909, 8.04, 16.514], [9.689, 1.002, 21.296], [1.628, 1.76, 17.56], [3.024, 2.756, 20.821], [8.276, 6.255, 20.811], [5.903, 0.698, 16.629], [5.946, 4.653, 15.073], [3.066, 8.004, 22.778], [4.438, 8.001, 21.306], [8.746, 9.265, 17.126], [7.623, 9.438, 18.821], [5.878, 4.501, 22.829], [8.318, 8.003, 22.766], [1.84, 4.133, 18.672], [3.339, 9.707, 18.675], [9.128, -0.343, 15.335], [0.624, 8.0, 22.826], [5.55, 2.751, 21.016], [0.591, 4.204, 16.299], [7.026, 9.75, 22.398], [9.689, 8.001, 21.296], [8.418, 8.585, 14.237], [9.55, 1.602, 19.039], [9.508, 7.975, 19.179], [5.55, 6.25, 21.014], [4.436, 4.501, 21.308], [3.024, 9.758, 20.822], [4.016, 6.254, 17.236], [9.922, 5.883, 12.105], [7.896, 6.828, 15.134], [8.816, 4.995, 14.943], [3.883, 2.54, 14.741], [4.312, 4.416, 19.039], [5.793, 1.808, 14.404], [5.515, 4.828, 17.196], [6.933, 0.856, 18.556], [5.557, 9.501, 17.823], [7.618, 3.18, 15.424], [2.455, 1.205, 14.388], [6.394, 6.896, 13.768], [8.751, 9.477, 11.461], [5.79, 9.379, 15.291], [3.93, 1.319, 16.507], [0.602, 2.184, 13.405], [6.356, 8.963, 13.408], [2.433, 5.676, 15.83], [7.728, 0.956, 15.858], [9.408, 6.461, 16.867]]}, "run_times": ["melt and quench of 2 cells with the learned potential PET-MAD, 64 runs (164 atoms): 3,015 to 5,520 s each on 4 vCPUs (AMD EPYC, Intel Xeon).", "r²SCAN relaxation, 128 runs (164 atoms): 101 to 997 s each on 16 vCPUs (AMD EPYC, Intel Xeon).", "HSE06 single point, 4 runs (164 atoms): 421 to 898 s each on 16 vCPUs (AMD EPYC, Intel Xeon)."]}